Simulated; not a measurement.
{"formula": "HgGa4Sb4Te", "space_group": "R3m", "property": "refractive index and optical absorption", "method": {"name": "r²SCAN+rVV10 by independent particles, moved to HSE06's gap, without excitons, local fields, phonons or spin–orbit coupling", "program": "dft", "known_error": "In our test on PbTe, whose gap spin–orbit coupling nearly closes, this method falsely made it a solar cell of 28% efficiency."}, "notes": ["The remaining notes are on the crystal's structure and ground state.", "Without spin–orbit coupling, a narrow gap in r²SCAN+rVV10 of a compound of Sb, Te, Hg or Tl can be too wide as well as too narrow.", "With spin–orbit coupling a gap in r²SCAN+rVV10 is usually too narrow, so it needn't be nearer the real one than the gap without."], "caution": "Some of these results are doubtful; see the notes after them.", "values": {"refractive_index_at_long_wavelengths": 3.73, "electronic_permittivity": 13.9, "refractive_index_at_589_nm": 4.68, "refractive_index_at_589_nm_by_polarisation": {"across c": 4.5, "along c": 5.04}, "birefringence_at_long_wavelengths": 0.031, "birefringence_at_589_nm": 0.537, "abbe_number": null, "onset_of_direct_absorption_at_1_per_μm_eV": 0.71, "onset_above_band_gap_eV": 0.13, "onset_of_direct_absorption_at_10_per_μm_eV": 1.83, "direct_absorption_at_589_nm_per_μm": 28, "efficiency_of_an_ideal_solar_cell_0.5_μm_thick_by_direct_absorption_percent": 16.3}, "structure": {"cell": {"a": 4.352, "c": 54.059}, "sites": [["Hg", "3a", 0, 0, 0], ["Ga", "3a", 0, 0, 0.196], ["Ga", "3a", 0, 0, 0.3993], ["Ga", "3a", 0, 0, 0.594], ["Ga", "3a", 0, 0, 0.7976], ["Sb", "3a", 0, 0, 0.0502], ["Sb", "3a", 0, 0, 0.245], ["Sb", "3a", 0, 0, 0.4483], ["Sb", "3a", 0, 0, 0.8466], ["Te", "3a", 0, 0, 0.6425]], "relaxed_in": "r²SCAN+rVV10", "starting_structure": "a calculated one, made by putting other elements into a structure from the Materials Project or the Crystallography Open Database and relaxing it with the learned potential PET-OMat"}, "ground_state": {"method": "r²SCAN+rVV10", "program": "dft", "energy_above_hull_meV_per_atom": 15, "magnetic_order": "none"}, "notes_on_the_results": {"notes": ["Spin–orbit coupling takes much of HSE06's gap, so this spectrum, which lacks it, may be far from the real one.", "Every transition is moved up by 0.36 eV, which makes the least direct gap 0.57 eV, as in HSE06. That is also its band gap.", "The transition across r²SCAN+rVV10's least direct gap, at Γ, is allowed: its Kane energy 2|p|²/m is 9.45 eV, as a mean over polarisations (14 across c and 0.00 along c). That is summed over the 2 transitions within about 0.03 eV of the lowest.", "Some polarisation reaches 1 per μm at 0.63 eV, and at 0.85 eV all of them do, a spread of 0.22 eV. By axis, it is first reached at 0.63 eV across c and 0.85 eV along c.", "Up to 8 eV, the mean ε₂, smoothed, has peaks of 15 at 2.3 eV and 23 at 4.2 eV.", "Light of 589 nm lies above the direct gap, so the index there is the real part of a complex one, which we haven't tested and which can change fast with the wavelength. The mean index doesn't rise from 656 nm to 486, where it is 4.61 and 3.83, so it has no Abbe number.", "Sunlight (AM1.5G) offers 63.5 mA/cm² above the band gap of 0.57 eV, of which a film 500 nm thick on a mirror, with no reflection at its front, absorbs 57.9. With only the radiative loss of a perfect absorber with that gap, a film's efficiency would be 16.3%. That is as uncertain as the absorption near the edge.", "The shift exceeds the gap that it corrects, so the strength of the absorption near the edge is uncertain. If p, d or f levels of Hg, Sb and Te form a band edge, spin–orbit coupling mixes them, which can shrink the spread between polarisations.", "Spin–orbit coupling, which is left out, narrows the least direct gap by 0.27 eV, and may move the onsets by as much. A solar cell's efficiency could be far from this one.", "Spin–orbit coupling may invert these bands, which would make this spectrum's edge false.", "The onsets share the error of HSE06's gap. In our tests on 27 semiconductors to which it gave under 1 eV, HSE06 missed the measured gap by 0.2 eV on average."]}, "run_times": {"this_property": ["HSE06 single point with band energies, 2 runs (10 atoms, 64 k-points, bands at 3 k-points): 56 to 66 s each on 16 vCPUs.", "r²SCAN+rVV10 single point with independent-particle optics, 2 runs (10 atoms, 128 k-points): 62 s (1 k-point for the optics, 14 empty bands) and 14 min (53 empty bands) on 4 vCPUs.", "Together these used 93 vCPU-minutes."]}}